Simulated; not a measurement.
{"material": "amorphous Si₀.₈Ta₀.₂O₂.₁ on InAs", "family": "amorphous insulators on silicon, germanium and other cubic channels", "design": {"channel": "InAs", "host": "Si", "guest": "Ta", "share": 0.2, "nitrogen": 0}, "what": "one periodic stack of amorphous Si₀.₈Ta₀.₂O₂.₁ and InAs(001), with two interfaces", "formula": "In48Ta10As40O117Si40", "method": "A stack is periodic, with two abrupt interfaces on InAs(001), and has no native oxide, interlayer, hydrogen or fixed charge. Both of the channel's faces end in In. The insulator has just enough extra anions to take the electrons of the faces' cut bonds. The insulator was melted and quenched between the faces by the learned potential PET-MAD, with every mass set to 25 u, under restraints that keep the channel whole, its back bonds free of anions, the anions apart and the film unpolarised. Then r²SCAN relaxed it for up to about eight steps at one k-point, with the channel's inner planes held, and lined up the two sides by the potentials at their atoms. The insulator's edges are medians over 6 cells of the glass alone, which PET-MAD quenched and r²SCAN relaxed. They are from PBE0 with 1/ε∞ of exact exchange, in one snapshot of PET-MAD's zero-point and 300 K vibrations. The channel's edges are HSE06's at r²SCAN's lattice, with the valence edge raised as spin–orbit coupling raises r²SCAN's. The code is our DFT code, but for the channel's lattice and spin–orbit shift and the glass's ε∞, which are VASP's.", "check_against_measurements": {"summary": "This method failed its check, against internal photoemission from one group on 12 channels and photoemission from seven groups on silicon. Between channels, a change in the insulator's conduction edge over the channel's valence edge was 0.68 eV off (root mean square), where 0.5 was allowed and predicting no change gives 0.70. A change of insulator was 0.69 eV off for electrons, against 0.64, and 0.87 for holes, against 0.92. Without silica, both were about twice as far off as predicting no change. Against internal photoemission, the conduction edges of insulators other than silica lay 0.5 eV too low on silicon, on average, and 0.5 eV too high on germanium. Barriers for holes were 0.7 eV too high on average, and Al₂O₃'s and HfO₂'s on silicon 0.9 to 2.3 eV too high. Nine of the alloy channels weren't compared, SiGe among them. The channel's gap, which the barrier for electrons subtracts, is unchecked, as are the density, the permittivity and the bonds.", "properties": {}}, "caveats": ["The potential feels no long-range field, and it sets where the ions near the interface end up, and so the interface's dipole. Melting eight pairs again in r²SCAN moved their mean barriers by up to 0.7 eV, and the standard errors leave that out.", "A stack has a gap if r²SCAN gives it over 0.3 eV at its one k-point. The others are averaged in, and the mean is unsound if they are the majority.", "By our own rule, a cell is partly crystallised if its cations' strongest Bragg peak is over half a perfect crystal's. Glassy ones have 0.15 to 0.4 of it, and some lie between.", "The hybrid's gaps of these glasses can miss those of real films by about 2 eV either way. Silica's is 9.9 eV against a measured 8.9 (Afanas'ev and Stesmans, 2000)."], "this_stack": {"electron_barrier_ev": 4.042, "hole_barrier_ev": 3.965, "r2scan_gap_at_one_k_point_ev": 1.214}, "mean_of_all_stacks": {"electron_barrier_ev": 4.225, "hole_barrier_ev": 3.783, "percent_with_a_gap": 100.0}, "partly_crystallised": false, "strongest_bragg_peak_of_the_cations": 0.17, "mean_atom_of_the_channel_faces": {"bonds_to_insulator_anions": 2.5, "bonds_to_insulator_cations": 0.188, "bonds_along_the_face": 0.125, "share_with_under_four_bonds": 0.0}, "largest_force_left_ev_angstrom": 0.143, "quench_ps": 13.8, "structure_from_learned_potential": {"lattice_angstrom": [[12.219, 0.0, 0.0], [0.0, 12.219, 0.0], [0.0, 0.0, 32.809]], "sites_fractional": [["In", 0.9631, 0.9905, 0.462], ["In", 0.2839, 0.2948, 0.4588], ["In", 0.021, 0.5117, 0.4642], ["In", 0.2829, 0.7768, 0.4539], ["In", 0.5157, 0.022, 0.4653], ["In", 0.7312, 0.2202, 0.4557], ["In", 0.5032, 0.4717, 0.4703], ["In", 0.7128, 0.7034, 0.461], ["As", 0.1273, 0.3797, 0.4151], ["As", 0.3731, 0.1273, 0.4177], ["As", 0.119, 0.8819, 0.4209], ["As", 0.4018, 0.6276, 0.4172], ["As", 0.6224, 0.3717, 0.4166], ["As", 0.8638, 0.1125, 0.4093], ["As", 0.6172, 0.8667, 0.421], ["As", 0.8772, 0.6217, 0.4203], ["In", 0.9974, 0.2455, 0.3722], ["In", 0.2464, 0.0024, 0.3728], ["In", 0.0035, 0.7535, 0.3725], ["In", 0.2602, 0.5121, 0.3725], ["In", 0.4962, 0.2471, 0.3705], ["In", 0.7378, 0.985, 0.37], ["In", 0.5035, 0.7546, 0.3688], ["In", 0.7502, 0.4976, 0.3719], ["As", 0.125, 0.125, 0.3259], ["As", 0.375, 0.375, 0.3259], ["As", 0.125, 0.625, 0.3259], ["As", 0.375, 0.875, 0.3259], ["As", 0.625, 0.125, 0.3259], ["As", 0.875, 0.375, 0.3259], ["As", 0.625, 0.625, 0.3259], ["As", 0.875, 0.875, 0.3259], ["In", 0.0, 0.0, 0.2793], ["In", 0.25, 0.25, 0.2793], ["In", 0.0, 0.5, 0.2793], ["In", 0.25, 0.75, 0.2793], ["In", 0.5, 0.0, 0.2793], ["In", 0.75, 0.25, 0.2793], ["In", 0.5, 0.5, 0.2793], ["In", 0.75, 0.75, 0.2793], ["As", 0.125, 0.375, 0.2328], ["As", 0.375, 0.125, 0.2328], ["As", 0.125, 0.875, 0.2328], ["As", 0.375, 0.625, 0.2328], ["As", 0.625, 0.375, 0.2328], ["As", 0.875, 0.125, 0.2328], ["As", 0.625, 0.875, 0.2328], ["As", 0.875, 0.625, 0.2328], ["In", 0.0, 0.25, 0.1862], ["In", 0.25, 0.0, 0.1862], ["In", 0.0, 0.75, 0.1862], ["In", 0.25, 0.5, 0.1862], ["In", 0.5, 0.25, 0.1862], ["In", 0.75, 0.0, 0.1862], ["In", 0.5, 0.75, 0.1862], ["In", 0.75, 0.5, 0.1862], ["As", 0.125, 0.125, 0.1397], ["As", 0.375, 0.375, 0.1397], ["As", 0.125, 0.625, 0.1397], ["As", 0.375, 0.875, 0.1397], ["As", 0.625, 0.125, 0.1397], ["As", 0.875, 0.375, 0.1397], ["As", 0.625, 0.625, 0.1397], ["As", 0.875, 0.875, 0.1397], ["In", 0.0097, 0.995, 0.0932], ["In", 0.2499, 0.2497, 0.0908], ["In", 0.0053, 0.5003, 0.092], ["In", 0.2377, 0.7575, 0.0918], ["In", 0.5032, 0.9986, 0.093], ["In", 0.7436, 0.257, 0.0976], ["In", 0.4896, 0.5083, 0.0954], ["In", 0.7551, 0.7474, 0.0957], ["As", 0.1385, 0.3886, 0.0437], ["As", 0.3859, 0.1261, 0.0444], ["As", 0.128, 0.8834, 0.0395], ["As", 0.369, 0.632, 0.0466], ["As", 0.6151, 0.3786, 0.0534], ["As", 0.8813, 0.1372, 0.0561], ["As", 0.6218, 0.8573, 0.0512], ["As", 0.8975, 0.6518, 0.0467], ["In", 0.9764, 0.2845, 0.0102], ["In", 0.2975, 0.9699, 0.9946], ["In", 0.9901, 0.7829, 0.9837], ["In", 0.3129, 0.4916, 0.9902], ["In", 0.5467, 0.2257, 0.0003], ["In", 0.7602, 0.9959, 0.0211], ["In", 0.4732, 0.7648, 0.9962], ["In", 0.7485, 0.5222, 0.0221], ["Si", 0.8824, 0.3166, 0.6049], ["Si", 0.2704, 0.033, 0.7764], ["O", 0.4081, 0.6618, 0.7652], ["O", 0.1007, 0.1817, 0.8232], ["O", 0.6109, 0.303, 0.7684], ["O", 0.8792, 0.934, 0.9794], ["Si", 0.2473, 0.5497, 0.503], ["O", 0.1423, 0.0435, 0.7641], ["O", 0.8329, 0.8975, 0.486], ["O", 0.6872, 0.9107, 0.7586], ["O", 0.5617, 0.6743, 0.9581], ["O", 0.818, 0.7616, 0.7172], ["O", 0.305, 0.6982, 0.6991], ["Si", 0.9817, 0.1108, 0.6479], ["Si", 0.5167, 0.5469, 0.8523], ["O", 0.4915, 0.9322, 0.5928], ["Si", 0.6167, 0.8936, 0.5871], ["Si", 0.5246, 0.395, 0.7831], ["O", 0.3793, 0.8969, 0.4901], ["Si", 0.9676, 0.9391, 0.5812], ["Si", 0.2882, 0.7243, 0.6518], ["O", 0.7875, 0.3089, 0.8123], ["O", 0.3691, 0.2529, 0.9092], ["Ta", 0.1091, 0.4356, 0.7286], ["O", 0.4412, 0.2638, 0.5734], ["O", 0.8326, 0.3015, 0.5592], ["Si", 0.9324, 0.5523, 0.7838], ["O", 0.6113, 0.5859, 0.4994], ["O", 0.1637, 0.2541, 0.8968], ["O", 0.3133, 0.1554, 0.7888], ["Ta", 0.8551, 0.3919, 0.8535], ["O", 0.4967, 0.531, 0.5736], ["O", 0.1746, 0.117, 0.5819], ["Ta", 0.4327, 0.0914, 0.7029], ["Si", 0.2351, 0.769, 0.9286], ["O", 0.5017, 0.0905, 0.927], ["O", 0.5941, 0.4205, 0.6389], ["O", 0.2964, 0.6015, 0.5441], ["O", 0.9645, 0.422, 0.6044], ["Ta", 0.7727, 0.3635, 0.9453], ["O", 0.1961, 0.3227, 0.7547], ["O", 0.6363, 0.1167, 0.4865], ["O", 0.9429, 0.7057, 0.6465], ["O", 0.4732, 0.9286, 0.9765], ["Ta", 0.8177, 0.8979, 0.9271], ["O", 0.0104, 0.3189, 0.7075], ["Si", 0.6952, 0.8017, 0.7288], ["O", 0.2228, 0.5404, 0.7444], ["O", 0.5731, 0.5401, 0.8961], ["Si", 0.7158, 0.4713, 0.6314], ["O", 0.2603, 0.4394, 0.8818], ["O", 0.1126, 0.1006, 0.6571], ["O", 0.2616, 0.6382, 0.9173], ["O", 0.9988, 0.3466, 0.8598], ["O", 0.6847, 0.9622, 0.6213], ["Si", 0.6403, 0.9593, 0.6673], ["O", 0.1738, 0.4295, 0.6744], ["Si", 0.5355, 0.6305, 0.772], ["Si", 0.8721, 0.1688, 0.9129], ["Si", 0.5636, 0.5483, 0.9457], ["O", 0.8434, 0.5702, 0.7484], ["Si", 0.2619, 0.3336, 0.9121], ["O", 0.0797, 0.8094, 0.8358], ["O", 0.8069, 0.2812, 0.7323], ["O", 0.0129, 0.5576, 0.7023], ["O", 0.4111, 0.0851, 0.5258], ["O", 0.808, 0.4635, 0.901], ["O", 0.85, 0.401, 0.9945], ["O", 0.9803, 0.1467, 0.8867], ["O", 0.8568, 0.7573, 0.9416], ["Si", 0.7332, 0.2553, 0.7721], ["O", 0.0325, 0.28, 0.5363], ["Si", 0.045, 0.0955, 0.7914], ["O", 0.6494, 0.2846, 0.9548], ["Si", 0.2389, 0.3818, 0.6377], ["O", 0.2585, 0.2348, 0.5204], ["Si", 0.9139, 0.3322, 0.5217], ["Ta", 0.065, 0.4823, 0.5683], ["O", 0.9217, 0.9023, 0.8826], ["O", 0.2554, 0.2512, 0.6354], ["O", 0.5353, 0.4269, 0.8311], ["O", 0.3322, 0.4669, 0.4809], ["O", 0.6409, 0.7628, 0.5934], ["O", 0.3356, 0.0017, 0.7337], ["Si", 0.2857, 0.6567, 0.746], ["O", 0.5111, 0.9929, 0.6685], ["O", 0.1594, 0.7176, 0.6427], ["O", 0.8636, 0.3102, 0.4783], ["O", 0.3005, 0.9285, 0.5687], ["O", 0.2077, 0.7339, 0.7748], ["Si", 0.1213, 0.7035, 0.8112], ["O", 0.2865, 0.0843, 0.9507], ["O", 0.0544, 0.6275, 0.5823], ["O", 0.9826, 0.9972, 0.8149], ["Si", 0.6699, 0.0374, 0.7453], ["O", 0.9426, 0.0043, 0.623], ["O", 0.7282, 0.1219, 0.7756], ["O", 0.0057, 0.0208, 0.5443], ["O", 0.7832, 0.3563, 0.6328], ["O", 0.051, 0.1339, 0.4758], ["O", 0.5483, 0.5043, 0.7564], ["Si", 0.0472, 0.7264, 0.6178], ["Si", 0.3725, 0.1197, 0.9164], ["O", 0.8992, 0.2449, 0.953], ["O", 0.1782, 0.6162, 0.8426], ["O", 0.7373, 0.7338, 0.5236], ["O", 0.7068, 0.0414, 0.6973], ["O", 0.3069, 0.8013, 0.9689], ["O", 0.8657, 0.5245, 0.8255], ["O", 0.2383, 0.3753, 0.9574], ["Si", 0.927, 0.2277, 0.7231], ["O", 0.1321, 0.985, 0.8716], ["Si", 0.2145, 0.1282, 0.6276], ["O", 0.0099, 0.657, 0.7909], ["Si", 0.3992, 0.6236, 0.5741], ["Si", 0.3233, 0.9784, 0.5237], ["O", 0.6622, 0.9251, 0.5418], ["O", 0.6578, 0.9149, 0.9329], ["O", 0.6346, 0.0751, 0.987], ["O", 0.4927, 0.2114, 0.659], ["Si", 0.3126, 0.2652, 0.7605], ["O", 0.3903, 0.5852, 0.8551], ["Si", 0.0255, 0.9216, 0.8527], ["O", 0.4649, 0.4741, 0.9632], ["O", 0.2806, 0.841, 0.889], ["O", 0.3675, 0.4194, 0.6398], ["Si", 0.26, 0.9539, 0.8633], ["Si", 0.777, 0.8642, 0.5284], ["O", 0.4461, 0.2905, 0.4926], ["O", 0.0117, 0.4494, 0.7747], ["O", 0.9614, 0.165, 0.7645], ["O", 0.1844, 0.6395, 0.4753], ["O", 0.1072, 0.7848, 0.9377], ["O", 0.3367, 0.8446, 0.6424], ["O", 0.9535, 0.2141, 0.6185], ["O", 0.9168, 0.1301, 0.6894], ["Si", 0.369, 0.9387, 0.6111], ["O", 0.5686, 0.6344, 0.8201], ["O", 0.3519, 0.6454, 0.6193], ["Ta", 0.8792, 0.6274, 0.6946], ["O", 0.1898, 0.4266, 0.5946], ["O", 0.8582, 0.8767, 0.5665], ["O", 0.6827, 0.4992, 0.9625], ["O", 0.6193, 0.7075, 0.7477], ["O", 0.3535, 0.2216, 0.7158], ["O", 0.21, 0.0224, 0.5061], ["O", 0.8081, 0.0604, 0.9211], ["O", 0.3423, 0.0516, 0.8756], ["O", 0.4022, 0.3509, 0.7766], ["O", 0.0513, 0.8404, 0.5923], ["Si", 0.0664, 0.2309, 0.8663], ["Si", 0.3931, 0.2205, 0.5296], ["Ta", 0.1125, 0.1375, 0.5272], ["O", 0.4745, 0.7168, 0.5523], ["O", 0.2836, 0.9467, 0.8137], ["Ta", 0.6174, 0.6395, 0.5571], ["O", 0.1435, 0.4734, 0.5158], ["O", 0.6427, 0.8366, 0.6851], ["O", 0.7967, 0.2649, 0.8916], ["O", 0.7685, 0.5505, 0.6657], ["Si", 0.2701, 0.57, 0.8741], ["O", 0.5418, 0.083, 0.7422], ["Si", 0.5683, 0.9988, 0.9538], ["O", 0.9443, 0.4661, 0.5235], ["O", 0.3253, 0.0521, 0.6357], ["O", 0.7087, 0.5402, 0.5883], ["Ta", 0.4799, 0.3263, 0.6251]]}, "structure_after_r2scan": {"lattice_angstrom": [[12.219, 0.0, 0.0], [0.0, 12.219, 0.0], [0.0, 0.0, 32.809]], "sites_fractional": [["In", 0.9603, 0.9761, 0.4586], ["In", 0.2787, 0.2962, 0.4599], ["In", 0.9851, 0.4729, 0.4659], ["In", 0.2941, 0.7779, 0.4581], ["In", 0.5178, 0.0237, 0.4666], ["In", 0.7348, 0.2166, 0.4553], ["In", 0.4957, 0.4671, 0.4717], ["In", 0.7115, 0.6983, 0.4623], ["As", 0.1225, 0.3782, 0.4159], ["As", 0.3721, 0.1276, 0.4192], ["As", 0.1251, 0.8737, 0.4217], ["As", 0.3996, 0.6244, 0.4179], ["As", 0.6223, 0.3701, 0.4184], ["As", 0.8659, 0.1094, 0.4085], ["As", 0.6158, 0.864, 0.4227], ["As", 0.8742, 0.6145, 0.4216], ["In", 0.9979, 0.245, 0.3713], ["In", 0.2468, 0.0012, 0.3732], ["In", 0.0028, 0.7502, 0.3734], ["In", 0.2572, 0.5108, 0.3731], ["In", 0.496, 0.246, 0.3715], ["In", 0.7349, 0.9824, 0.3703], ["In", 0.5021, 0.7526, 0.3694], ["In", 0.7474, 0.496, 0.372], ["As", 0.125, 0.125, 0.3259], ["As", 0.375, 0.375, 0.3259], ["As", 0.125, 0.625, 0.3259], ["As", 0.375, 0.875, 0.3259], ["As", 0.625, 0.125, 0.3259], ["As", 0.875, 0.375, 0.3259], ["As", 0.625, 0.625, 0.3259], ["As", 0.875, 0.875, 0.3259], ["In", 0.0, 0.0, 0.2793], ["In", 0.25, 0.25, 0.2793], ["In", 0.0, 0.5, 0.2793], ["In", 0.25, 0.75, 0.2793], ["In", 0.5, 0.0, 0.2793], ["In", 0.75, 0.25, 0.2793], ["In", 0.5, 0.5, 0.2793], ["In", 0.75, 0.75, 0.2793], ["As", 0.125, 0.375, 0.2328], ["As", 0.375, 0.125, 0.2328], ["As", 0.125, 0.875, 0.2328], ["As", 0.375, 0.625, 0.2328], ["As", 0.625, 0.375, 0.2328], ["As", 0.875, 0.125, 0.2328], ["As", 0.625, 0.875, 0.2328], ["As", 0.875, 0.625, 0.2328], ["In", 0.0, 0.25, 0.1862], ["In", 0.25, 0.0, 0.1862], ["In", 0.0, 0.75, 0.1862], ["In", 0.25, 0.5, 0.1862], ["In", 0.5, 0.25, 0.1862], ["In", 0.75, 0.0, 0.1862], ["In", 0.5, 0.75, 0.1862], ["In", 0.75, 0.5, 0.1862], ["As", 0.125, 0.125, 0.1397], ["As", 0.375, 0.375, 0.1397], ["As", 0.125, 0.625, 0.1397], ["As", 0.375, 0.875, 0.1397], ["As", 0.625, 0.125, 0.1397], ["As", 0.875, 0.375, 0.1397], ["As", 0.625, 0.625, 0.1397], ["As", 0.875, 0.875, 0.1397], ["In", 0.0115, 0.9928, 0.0931], ["In", 0.2477, 0.2528, 0.0895], ["In", 0.0079, 0.4969, 0.0914], ["In", 0.2394, 0.7556, 0.0908], ["In", 0.502, 0.0001, 0.0928], ["In", 0.7449, 0.2552, 0.0972], ["In", 0.4897, 0.5071, 0.0944], ["In", 0.7566, 0.7463, 0.0953], ["As", 0.1401, 0.3919, 0.0403], ["As", 0.383, 0.1251, 0.0436], ["As", 0.1281, 0.88, 0.0385], ["As", 0.3691, 0.6298, 0.0445], ["As", 0.6154, 0.3762, 0.0528], ["As", 0.8823, 0.1338, 0.0558], ["As", 0.6234, 0.859, 0.0516], ["As", 0.8995, 0.6497, 0.0464], ["In", 0.9765, 0.2817, 0.0107], ["In", 0.2989, 0.9651, 0.994], ["In", 0.9908, 0.775, 0.9832], ["In", 0.3188, 0.5108, 0.9805], ["In", 0.5441, 0.2229, 0.0006], ["In", 0.7617, 0.995, 0.0194], ["In", 0.4811, 0.7641, 0.9969], ["In", 0.7515, 0.5184, 0.0219], ["Si", 0.8787, 0.2926, 0.6068], ["Si", 0.269, 0.0292, 0.7753], ["O", 0.406, 0.6535, 0.7681], ["O", 0.1077, 0.1707, 0.8276], ["O", 0.61, 0.2957, 0.7684], ["O", 0.8796, 0.9254, 0.9788], ["Si", 0.2466, 0.5502, 0.5107], ["O", 0.1402, 0.0435, 0.7643], ["O", 0.8383, 0.8796, 0.4865], ["O", 0.6851, 0.9006, 0.7569], ["O", 0.5803, 0.6794, 0.9603], ["O", 0.816, 0.7492, 0.7182], ["O", 0.3077, 0.6962, 0.7022], ["Si", 0.9757, 0.0849, 0.6524], ["Si", 0.5286, 0.5477, 0.8521], ["O", 0.4927, 0.9186, 0.5915], ["Si", 0.6187, 0.8822, 0.5859], ["Si", 0.5283, 0.3892, 0.7855], ["O", 0.3856, 0.8995, 0.493], ["Si", 0.9678, 0.9215, 0.5889], ["Si", 0.2959, 0.7123, 0.6541], ["O", 0.7838, 0.2958, 0.8127], ["O", 0.3689, 0.2408, 0.9044], ["Ta", 0.1131, 0.4264, 0.7299], ["O", 0.4374, 0.2648, 0.5734], ["O", 0.8355, 0.2685, 0.5602], ["Si", 0.9362, 0.5394, 0.7856], ["O", 0.6115, 0.5733, 0.5018], ["O", 0.1594, 0.2527, 0.9017], ["O", 0.3152, 0.1481, 0.79], ["Ta", 0.8529, 0.3787, 0.8537], ["O", 0.5023, 0.5011, 0.5807], ["O", 0.1946, 0.1308, 0.5845], ["Ta", 0.4317, 0.0886, 0.6997], ["Si", 0.238, 0.7599, 0.9281], ["O", 0.5036, 0.082, 0.925], ["O", 0.5957, 0.419, 0.6472], ["O", 0.2936, 0.554, 0.5573], ["O", 0.9615, 0.3966, 0.6058], ["Ta", 0.7704, 0.3553, 0.9454], ["O", 0.2053, 0.3139, 0.7538], ["O", 0.6408, 0.1157, 0.4881], ["O", 0.9498, 0.6941, 0.651], ["O", 0.4737, 0.928, 0.9779], ["Ta", 0.8156, 0.8869, 0.9271], ["O", 0.014, 0.3088, 0.709], ["Si", 0.6932, 0.7922, 0.727], ["O", 0.2245, 0.533, 0.7466], ["O", 0.5921, 0.5557, 0.8943], ["Si", 0.7176, 0.4571, 0.6341], ["O", 0.2619, 0.4312, 0.8818], ["O", 0.1078, 0.065, 0.6542], ["O", 0.2686, 0.6257, 0.9194], ["O", 0.9967, 0.3345, 0.8605], ["O", 0.6865, 0.9529, 0.6193], ["Si", 0.6424, 0.9521, 0.6653], ["O", 0.1725, 0.4319, 0.6748], ["Si", 0.5341, 0.6238, 0.771], ["Si", 0.8701, 0.1582, 0.9146], ["Si", 0.5771, 0.5566, 0.9437], ["O", 0.8451, 0.5593, 0.7511], ["Si", 0.2672, 0.3253, 0.9122], ["O", 0.078, 0.8008, 0.8363], ["O", 0.8087, 0.2708, 0.7327], ["O", 0.0166, 0.5491, 0.7069], ["O", 0.412, 0.0876, 0.5269], ["O", 0.8056, 0.4521, 0.9006], ["O", 0.8504, 0.3951, 0.9944], ["O", 0.9822, 0.1376, 0.8904], ["O", 0.8561, 0.7474, 0.9423], ["Si", 0.7314, 0.245, 0.7717], ["O", 0.04, 0.2764, 0.5386], ["Si", 0.047, 0.0923, 0.7943], ["O", 0.6432, 0.2834, 0.9544], ["Si", 0.2318, 0.3622, 0.6414], ["O", 0.2558, 0.2325, 0.5198], ["Si", 0.9157, 0.315, 0.525], ["Ta", 0.0651, 0.4598, 0.5701], ["O", 0.9234, 0.8933, 0.8837], ["O", 0.236, 0.2335, 0.6519], ["O", 0.5516, 0.4262, 0.8325], ["O", 0.3237, 0.4699, 0.4833], ["O", 0.6383, 0.751, 0.5927], ["O", 0.3307, 0.0039, 0.7313], ["Si", 0.2853, 0.6501, 0.7479], ["O", 0.5142, 0.9881, 0.6659], ["O", 0.1687, 0.6985, 0.6438], ["O", 0.8728, 0.3084, 0.4791], ["O", 0.3013, 0.9324, 0.5709], ["O", 0.2068, 0.7279, 0.7759], ["Si", 0.1233, 0.6952, 0.8126], ["O", 0.2897, 0.0792, 0.9496], ["O", 0.054, 0.6027, 0.5884], ["O", 0.9843, 0.9918, 0.8164], ["Si", 0.668, 0.0273, 0.7434], ["O", 0.9271, 0.9752, 0.6317], ["O", 0.7243, 0.1116, 0.7743], ["O", 0.0219, 0.0164, 0.5608], ["O", 0.7745, 0.3363, 0.6315], ["O", 0.0218, 0.1119, 0.488], ["O", 0.5455, 0.4964, 0.757], ["Si", 0.0532, 0.7064, 0.6212], ["Si", 0.3745, 0.1091, 0.9142], ["O", 0.8921, 0.2329, 0.9554], ["O", 0.1863, 0.6121, 0.8443], ["O", 0.741, 0.7188, 0.5254], ["O", 0.7094, 0.0329, 0.6958], ["O", 0.3113, 0.7957, 0.9674], ["O", 0.8688, 0.5127, 0.8272], ["O", 0.2608, 0.3686, 0.9582], ["Si", 0.9313, 0.2189, 0.7263], ["O", 0.1342, 0.9735, 0.8727], ["Si", 0.2131, 0.116, 0.6318], ["O", 0.0138, 0.6434, 0.7934], ["Si", 0.4023, 0.5909, 0.5813], ["Si", 0.3265, 0.9806, 0.5258], ["O", 0.667, 0.9113, 0.5408], ["O", 0.6565, 0.9066, 0.9346], ["O", 0.6341, 0.0736, 0.9866], ["O", 0.4886, 0.2081, 0.6553], ["Si", 0.3223, 0.2601, 0.7632], ["O", 0.3997, 0.5756, 0.8573], ["Si", 0.0259, 0.9133, 0.8535], ["O", 0.4713, 0.4869, 0.9569], ["O", 0.2801, 0.8256, 0.8866], ["O", 0.3605, 0.4, 0.6402], ["Si", 0.2604, 0.9407, 0.8617], ["Si", 0.7828, 0.849, 0.5292], ["O", 0.4437, 0.293, 0.4932], ["O", 0.0158, 0.4365, 0.7765], ["O", 0.9625, 0.169, 0.7705], ["O", 0.2172, 0.669, 0.4949], ["O", 0.1102, 0.7704, 0.9379], ["O", 0.3398, 0.8329, 0.6421], ["O", 0.9426, 0.1883, 0.6236], ["O", 0.9282, 0.1116, 0.6967], ["Si", 0.3733, 0.9308, 0.6126], ["O", 0.5726, 0.6344, 0.8183], ["O", 0.3682, 0.6282, 0.6268], ["Ta", 0.8824, 0.6156, 0.6972], ["O", 0.1819, 0.3877, 0.5964], ["O", 0.864, 0.8651, 0.567], ["O", 0.6883, 0.4964, 0.9621], ["O", 0.6126, 0.699, 0.7439], ["O", 0.3779, 0.2236, 0.72], ["O", 0.2101, 0.0196, 0.5081], ["O", 0.8049, 0.0499, 0.9213], ["O", 0.3454, 0.0347, 0.8749], ["O", 0.404, 0.3456, 0.7847], ["O", 0.0524, 0.8216, 0.5968], ["Si", 0.0672, 0.2225, 0.8697], ["Si", 0.3897, 0.2224, 0.53], ["Ta", 0.1122, 0.1247, 0.533], ["O", 0.4703, 0.6818, 0.5549], ["O", 0.2801, 0.939, 0.8118], ["Ta", 0.6198, 0.6229, 0.5588], ["O", 0.1293, 0.4848, 0.5153], ["O", 0.6451, 0.829, 0.6829], ["O", 0.7957, 0.2537, 0.8926], ["O", 0.7805, 0.5312, 0.6674], ["Si", 0.2778, 0.5609, 0.8745], ["O", 0.5403, 0.0694, 0.7394], ["Si", 0.5689, 0.9948, 0.9537], ["O", 0.9345, 0.4498, 0.5294], ["O", 0.3271, 0.0423, 0.6397], ["O", 0.7114, 0.5267, 0.5911], ["Ta", 0.4852, 0.33, 0.6238]]}, "definitions": "The barrier for holes is the channel's valence edge less the insulator's, and that for electrons is the insulator's conduction edge less the channel's. By our own rule, the glass's valence edge passes over one filled level for every 20 anions, which in oxides usually puts it 0.2 to 0.7 eV under the highest, and with nitrogen can put it further. Its conduction edge passes over up to as many empty levels that are spread over fewer than ten atoms.", "run_times": ["r²SCAN and HSE06 on the channel's crystal in our DFT code (8 atoms): 52 s on 16 vCPUs (AMD EPYC).", "melt, quench and vibrations of the glass with PET-MAD, 6 runs (124 atoms): 1,035 to 2,204 s each on 4 vCPUs (AMD EPYC, Intel Xeon).", "r²SCAN relaxation of the glass in our DFT code, 6 runs (124 atoms): 179 to 843 s each on 16 vCPUs (AMD EPYC).", "levels of the glass in our DFT code, once with HSE06 and twice with dielectric-dependent PBE0, 6 runs (124 atoms): 319 to 1,192 s each on 16 vCPUs (AMD EPYC, Intel Xeon).", "melt and quench of the insulator on the channel with PET-MAD, 10 runs (255 atoms): 1,071 to 1,576 s each on 16 vCPUs (AMD EPYC).", "r²SCAN relaxation of the stack in our DFT code, 10 runs (255 atoms): 406 to 662 s each on 16 vCPUs (AMD EPYC, Intel Xeon)."]}